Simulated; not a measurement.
{"formula": "Ni3Pd", "space_group": "I4/mmm", "property": "band gap", "method": {"name": "HSE06, without phonons or spin–orbit coupling", "program": "dft", "known_error": "In our tests HSE06 closed several narrow gaps, of up to 0.3 eV, and an optical one of 0.75 eV. A zero can also be false where the real crystal has a lower symmetry."}, "notes": ["The remaining notes are on the crystal's structure and ground state.", "r²SCAN can give a metal moments that are too large, or that the real one lacks, and can choose the wrong order."], "structure": {"cell": {"a": 3.61, "c": 7.205}, "sites": [["Ni", "2a", 0, 0, 0], ["Ni", "4d", 0, 0.5, 0.25], ["Pd", "2b", 0, 0, 0.5]], "relaxed_in": "r²SCAN", "starting_structure": "a calculated one from the Alexandria database"}, "values": {"band_gap_eV": 0.0}, "ground_state": {"method": "r²SCAN", "program": "dft", "energy_above_hull_meV_per_atom": 48, "band_gap_eV": 0.0, "magnetic_order": "ferromagnetic"}, "notes_on_the_results": {"notes": ["Neither spin has a gap at the Fermi level in HSE06."]}, "run_times": {"this_property": ["HSE06 single point with band energies (4 atoms, 432 k-points, bands at 8 k-points, spin-polarised): 2.5 min on 16 vCPUs (AMD EPYC).", "HSE06 single point (4 atoms, 432 k-points, spin-polarised): 70 s on 16 vCPUs (AMD EPYC).", "Together these used 58 vCPU-minutes."]}}